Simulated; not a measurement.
{"property": "capture of carriers at a defect's level", "host": "wurtzite AlN", "formula": "AlN", "space_group": "P6_3mc", "defect": "Be on a site of Al next to Ti on a site of Al", "symbol": "Be_Al–Ti_Al", "level": "(0/-1)", "series": ["Capture at the levels of Be_Al–Ti_Al in wurtzite AlN", "Capture at the (0/-1) level of Be_Al in wurtzite AlN, alone and with a neighbouring defect", "Capture at the (0/-1) level of Ti_Al in wurtzite AlN, alone and with a neighbouring defect"], "method": "Every value is calculated by DFT, and not measured, in our plane-wave PAW DFT code. Each is under its method's name: the screened hybrid HSE06; DD-r²SCAN, which is r²SCAN with a share of 1/ε∞ = 0.236 of unscreened exact exchange; the middle-range hybrid HISS; or plain r²SCAN, whose gap is too narrow. The cell has 160 sites, on r²SCAN's lattice, with one mean-value k-point and smooth cutoffs centred on 480 eV (HSE06 and HISS) and 510 eV (DD-r²SCAN and r²SCAN). Each charge's start came from a search of many sites, shapes and spins in r²SCAN and HSE06, on an earlier build. HSE06 relaxed those starts. To find two states that a downhill path joins, one charge's structure is then given the other charge and relaxed. Each method relaxed both states at those spins, and followed each along the line through the minima, with closed shells kept unpolarised. Lower electronic states were searched for at both minima's structures, and not at the other points. The points take a looser SCF tolerance than the default, which moved a test's energy by under 0.2 meV. Where the carrier leaves its orbital on the defect, the difference of the two curves is extended as a straight line. Levels have Kumagai and Oba's correction (Phys. Rev. B 89, 195205), and count from that method's own band edges. The ions beyond the cell are added, as a second vibration that a point charge displaces, to the relaxation energies, Huang–Rhys factors, light, barriers and cross-sections. Cross-sections follow Alkauskas, Yan and Van de Walle (Phys. Rev. B 90, 075202), on each method's anharmonic curves. All take HSE06's electron–phonon coupling with the bands within 26 meV of the edge, uncorrected for the cell's charge, and a point charge's Sommerfeld factor at HSE06's harmonic mean mass. That analysis is by our own code. There is no spin–orbit coupling, dispersion term, vibrational entropy or narrowing of the gap by vibrations.", "lab_check": {"result": "This kind missed most of the marks that were set before it was compared with measurements. Only its levels passed. The figures are HSE06's, mostly for Si, Ge and GaN, and no gate oxide or silicon nitride was checked.", "levels": "Passed in HSE06 and DD-r²SCAN, and missed in the other two. 55 of 57 were found, and missed by 0.13 eV on average (10% of the gap), and by up to 0.67. DD-r²SCAN's missed by 0.13, HISS's by 0.18 and r²SCAN's by 0.28. Differences within a host missed by 0.14 eV, which is 90% of their mean size, though those over 0.2 eV had the right sign in 93% of pairs. The only three in oxides (Ga₂O₃ and ZnO) were all about 0.4 eV too shallow (34 to 71% of their depth). HSE06's gaps of GaN and AlN are 8% too narrow, and the other hybrids' 5 to 16% too wide. Oxides' gaps may be further off.", "relaxation_energies": "Missed. 20 were too large by 0.17 eV on average (53% of the measured mean), as an offset and not a factor, and the other hybrids' were larger still. In GaN about 0.07 eV of that comes from how the measured ones are defined. Changes within a host were good to 28%, and those over 0.1 eV had the right sign in 96% of pairs. Ten phonon energies were 37% too low, largely as they leave out the ions beyond the cell.", "light": "Missed. All 16 energies were too low, by 0.45 eV on average (17%; DD-r²SCAN's missed by 12% and HISS's by 11%) and by up to 1.3 in ZnO, though changes over 0.2 eV within a host all had the right sign. Ten widths in GaN were within 11% on average, but their order was unreliable.", "cross_sections": "Missed badly. 30 of 44 got a value. The 16 that release under three times their relaxation energy were off by a median factor of 10, and by up to 10⁵. The other 14 were off by a median factor of about 6,000, and by up to 10¹⁰ or more, nearly all too low, as were all 7 at attractive centres.", "barriers": "Missed. The cross-sections' own had a value for only 11, which missed by 0.02 eV on average, or as much as their size. Of the 16 classical barriers on the curves, 8 were under 0.1 eV, and the rest were 0.12 to 2.3 eV. So a high barrier or a small cross-section here doesn't show that the real capture is slow."}, "known_error": "A random sample, of 69 levels of 25 defects, was repeated in HSE06 in a cell about twice as large, at one k-point. In gaps over 2 eV the levels moved by 0.3% of the gap on average, the relaxation energies by 1.5% of their mean and the barriers by 5% of theirs. In narrower gaps those were 1.3%, 7% and 27%, the last mostly in a few cases. Cross-sections typically moved under twofold, but at worst by over 10⁵ (in Ge). By the later, fuller set of those repeats, about one in nine distances between the minima, and one in seven Huang–Rhys factors, moved by 10% or more. Searching 26 crossings in all coordinates changed their barriers by about 20% of their mean, and lowered 5 by over 0.1 eV. In a small cell, VASP's HSE06 repeated 172 sums of the two relaxation energies to 0.3% of their mean in the wider gaps, and to 0.5% in the narrower. In one more it ended in another electronic state, and was 55% higher. A barrier that rests on an extended curve is rough. Searching 61 defects again, with three times the random moves, found a lower state at 7 of their 183 stable charges (4%).", "definitions": "Q is the mass-weighted distance along the straight line from the higher charge's minimum (x = 0) to the lower's (x = 1). A charge's relaxation energy is its energy at the other's structure above its own minimum. Its phonon energy is from the cell's curvature along Q about that minimum, and its Huang–Rhys factor counts the phonons in its relaxation. A barrier on the curves is the least classical energy at which the two states meet, with the carrier at its band's edge. Tunnelling or a crossing off the line can make a real activation energy far lower, and a repulsive centre's field adds to it. Marcus's is (released − λ)²/4λ, for the mean relaxation energy λ, where the two are within twofold. A capture is inverted if it releases more than the final charge's relaxation energy. Light's energies are vertical ones, between the level and that band's edge. They're given where they lie in the gap and both charges keep the carrier on the defect, and don't show that it glows. A width is at half height, for a Gaussian. It takes one vibration along the line for all those in the cell, and so is narrower than they would give wherever soft and stiff ones both take part. A cross-section is for direct capture by many phonons alone, into one final structure, and is the coefficient over √(3kT/m), with the density-of-states mass. It leaves out capture through excited or hydrogen-like states, other vibrations, Auger capture and light, so a real one can be far larger. The carrier is taken to be in its band, though many oxides trap holes by themselves. A host's atom between the sites, with an empty site beside it, has sometimes just swung aside by about 1 Å, with its bonds whole. A small v is a vacancy.", "band_gap_eV": {"HSE06": 5.59, "DD-r²SCAN": 6.65, "HISS": 6.62, "r²SCAN": 4.91}, "level_above_valence_band_eV": {"HSE06": 4.05, "DD-r²SCAN": 4.43, "HISS": 4.2, "r²SCAN": 3.72}, "distance_between_the_minima_u½Å": {"HSE06": 1.44, "DD-r²SCAN": 1.47, "HISS": 1.46, "r²SCAN": 1.42}, "longest_move_of_an_atom_Å": {"HSE06": 0.15, "DD-r²SCAN": 0.15, "HISS": 0.14, "r²SCAN": 0.15}, "part_of_each_relaxation_energy_from_ions_beyond_the_cell_eV": 0.2, "states": [{"charge": 0, "net_spin_μB": 0, "structure_in_HSE06": "One Be lies on a 4-fold site of Al, with 4 N at 1.79 to 1.93 Å. One Ti lies on a 4-fold site of Al, with 4 N at 1.86 to 1.96 Å. Those two atoms are 3.02 Å apart.", "relaxation_energy_eV": {"HSE06": 0.89, "DD-r²SCAN": 0.94, "HISS": 0.99, "r²SCAN": 0.83}, "phonon_energy_meV": {"HSE06": 56, "DD-r²SCAN": 57, "HISS": 59, "r²SCAN": 54}, "Huang_Rhys_factor": {"HSE06": 14.0, "DD-r²SCAN": 15.0, "HISS": 15.0, "r²SCAN": 13.0}}, {"charge": -1, "net_spin_μB": 1, "structure_in_HSE06": "One Be lies on a 4-fold site of Al, with 4 N at 1.81 to 1.88 Å. One Ti lies on a 4-fold site of Al, with 5 N at 1.91 to 2.74 Å. Those two atoms are 2.86 Å apart.", "relaxation_energy_eV": {"HSE06": 0.89, "DD-r²SCAN": 0.95, "HISS": 1.0, "r²SCAN": 0.81}, "phonon_energy_meV": {"HSE06": 51, "DD-r²SCAN": 52, "HISS": 54, "r²SCAN": 49}, "Huang_Rhys_factor": {"HSE06": 15.0, "DD-r²SCAN": 16.0, "HISS": 17.0, "r²SCAN": 14.0}}], "electron_capture": {"reaction": "Be_Al–Ti_Al(0) + e⁻ → Be_Al–Ti_Al(-1)", "centre": "neutral", "energy_released_eV": {"HSE06": 1.54, "DD-r²SCAN": 2.22, "HISS": 2.42, "r²SCAN": 1.18}, "barrier_on_the_curves_eV": {"r²SCAN": 0.05}, "Marcus's_barrier_eV": {"HSE06": 0.12, "DD-r²SCAN": 0.43, "HISS": 0.51, "r²SCAN": 0.04}, "emitted_light_eV": {"HSE06": 0.66, "DD-r²SCAN": 1.27, "HISS": 1.42, "r²SCAN": 0.37}, "its_width_at_0_K_eV": {"DD-r²SCAN": 0.59, "HISS": 0.61}, "absorbed_light_that_frees_the_carrier_eV": {"HSE06": 2.43, "DD-r²SCAN": 3.16, "HISS": 3.41, "r²SCAN": 2.01}, "doubts_on_the_cross_section": "The coupling along the line is very weak, as it is where symmetry forbids it, so other vibrations, or a band just past the edge, may carry the capture.", "direct_multiphonon_cross_section_at_300_K_cm²": {"HSE06": 5.7e-19, "DD-r²SCAN": 2.5e-21, "HISS": 7.6e-22, "r²SCAN": 2.8e-18}, "its_range_among_the_hybrids_in_decades": 2.9, "in_HSE06": {"coupling_eV_per_u½Å": 0.0016, "coupling_taken_at": "Be_Al–Ti_Al(-1)", "Sommerfeld_factor_at_300_K": 1.0, "coefficient_at_300_K_cm³_per_s": 1.2e-11, "cross_section_cm²": {"150 K": 6.3e-19, "450 K": 6.5e-19}, "its_activation_energy_near_300_K_eV": 0.0}}, "hole_capture": {"reaction": "Be_Al–Ti_Al(-1) + h⁺ → Be_Al–Ti_Al(0)", "centre": "attractive", "energy_released_eV": {"HSE06": 4.05, "DD-r²SCAN": 4.43, "HISS": 4.2, "r²SCAN": 3.72}, "barrier_on_the_curves_eV": {"HSE06": "over 2.5", "DD-r²SCAN": "over 2.5", "HISS": "over 2.5", "r²SCAN": "over 2.5"}, "Marcus's_barrier_eV": {"HSE06": "over 2.5", "DD-r²SCAN": "over 2.5", "HISS": "over 2.5", "r²SCAN": "over 2.5"}, "emitted_light_eV": {"HSE06": 3.16, "DD-r²SCAN": 3.49, "HISS": 3.21, "r²SCAN": 2.89}, "its_width_at_0_K_eV": {"HSE06": 0.56, "DD-r²SCAN": 0.57, "HISS": 0.59, "r²SCAN": 0.54}, "absorbed_light_that_frees_the_carrier_eV": {"HSE06": 4.94, "DD-r²SCAN": 5.38, "HISS": 5.2, "r²SCAN": 4.53}, "doubts_on_the_cross_section": "In HSE06 the capture releases over three times its relaxation energy, where one vibration gives far too little, and other routes usually take over. The coupling along the line is very weak, as it is where symmetry forbids it, so other vibrations, or a band just past the edge, may carry the capture. An attractive centre often captures much faster through its hydrogen-like states.", "direct_multiphonon_cross_section_at_300_K_cm²": {"HSE06": "under 1e-24", "DD-r²SCAN": "under 1e-24", "HISS": "under 1e-24", "r²SCAN": "under 1e-24"}, "in_HSE06": {"coupling_eV_per_u½Å": 0.0019, "coupling_taken_at": "Be_Al–Ti_Al(0)", "Sommerfeld_factor_at_300_K": 16.0}}, "agreement_between_methods": {"the_level_lies": {"in the gap's upper half": "HSE06, DD-r²SCAN, HISS and r²SCAN"}, "the_lower_barrier_on_the_curves_is": {"the electron's": "HSE06, DD-r²SCAN, HISS and r²SCAN"}, "the_electron's_capture_is": {"inverted": "HSE06, DD-r²SCAN, HISS and r²SCAN"}, "the_hole's_capture_is": {"inverted": "HSE06, DD-r²SCAN, HISS and r²SCAN"}, "range_of_λ_among_the_hybrids_as_percent_of_its_mean": 11}, "atoms_in_HSE06": {"orbital_that_takes_the_carrier": "By Löwdin's projections at x = 0.5 and one k-point, which can make like atoms differ, it has 83% on Ti1 (mostly d), and 0% on the half of the atoms that is furthest from the defect.", "bonds_and_near_distances_that_change_most_Å_from_0_to_-1": ["N3–Ti1 2.925 → 2.741", "N7–Ti1 1.956 → 2.139", "N4–Be1 1.931 → 1.827", "N6–Ti1 1.920 → 2.016", "N5–Ti1 1.919 → 2.013", "N3–Be1 1.826 → 1.884"], "columns": "atom | place at x = 0, in Å from the defect's middle | move to x = 1, in Å | moments at x = 0 and 1, in μB | Bader charges likewise", "nearest_atoms": ["Be1 | -0.77 0.45 -1.22 | -0.04 0.02 0.06 | 0.00 0.00 | 1.72 1.72", "Ti1 | 0.77 -0.45 1.22 | -0.05 0.03 -0.13 | 0.00 0.82 | 2.12 1.84", "N1 | -2.25 -0.43 -1.73 | -0.01 0.00 -0.01 | 0.00 0.00 | -2.47 -2.47", "N2 | -0.76 2.17 -1.73 | 0.00 0.01 -0.01 | 0.00 0.00 | -2.47 -2.47", "N3 | 0.75 -0.43 -1.71 | 0.01 -0.01 0.05 | 0.00 0.00 | -2.47 -2.46", "N4 | -0.78 0.45 0.71 | -0.10 0.06 -0.05 | 0.00 -0.01 | -2.13 -2.25", "N5 | 2.38 0.46 0.71 | 0.09 0.03 -0.03 | 0.00 0.02 | -2.23 -2.34", "N6 | 0.79 -2.30 0.72 | 0.02 -0.10 -0.03 | 0.00 0.02 | -2.23 -2.34", "N7 | 0.80 -0.46 3.18 | -0.01 0.00 0.05 | 0.00 0.03 | -2.24 -2.36"]}, "curves_in_HSE06": {"columns": "x | Q in u½Å | the cell's energy in eV above its own minimum, of Be_Al–Ti_Al(0) | of Be_Al–Ti_Al(-1). Brackets mark a point that the curve leaves out, as one charge's electrons are changing their state there or before it, and a dash one that wasn't obtained.", "points": ["-1.63 | -2.35 | 2.626 | –", "-1.24 | -1.78 | 1.423 | (3.684)", "-0.84 | -1.21 | 0.621 | 2.454", "-0.43 | -0.62 | 0.156 | 1.451", "0.00 | 0.00 | 0.000 | 0.687", "0.25 | 0.36 | 0.047 | 0.380", "0.50 | 0.72 | 0.183 | 0.166", "0.75 | 1.08 | 0.400 | 0.041", "1.00 | 1.44 | 0.691 | 0.000", "1.46 | 2.10 | 1.400 | 0.133", "1.99 | 2.86 | 2.443 | 0.588", "2.54 | 3.65 | 3.774 | 1.390", "3.13 | 4.50 | 5.434 | 2.592"]}, "host_crystal": {"primitive_cell_Å": ["3.1071 0.0000 0.0000", "-1.5536 2.6908 0.0000", "0.0000 0.0000 4.9789"], "supercell_matrix": [[-4, 0, 0], [1, -2, 2], [2, 5, 0]], "nearest_image_Å": 12.4, "means_over_directions_in_r²SCAN": {"optical_permittivity": 4.24, "static_permittivity": 8.23, "mean_longitudinal_optical_phonon_meV": 113}, "masses_of_one_band_and_valley_in_HSE06": {"electron": {"density_of_states": 0.3, "harmonic_mean": 0.3}, "hole": {"density_of_states": 1.6, "harmonic_mean": 0.64}}}, "run_times": ["HSE06 relaxation and search for lower electronic states in our DFT code, 3 runs (160 atoms): 19 to 39 s each on one H100.", "HSE06 in our DFT code: both charges' relaxations, the points of both curves, and the searches for lower electronic states (160 atoms): 162 s on one H100.", "HSE06 relaxation of the perfect supercell, and band edges in the primitive cell, in our DFT code (160 atoms): 16 s on one H200.", "HSE06 electron–phonon couplings with the band edges in our DFT code (160 atoms): 94 s on one H100.", "DD-r²SCAN in our DFT code: both charges' relaxations, the points of both curves, and the searches for lower electronic states (160 atoms): 287 s on one H100.", "DD-r²SCAN relaxation of the perfect supercell, and band edges in the primitive cell, in our DFT code (160 atoms): 17 s on one H200.", "HISS in our DFT code: both charges' relaxations, the points of both curves, and the searches for lower electronic states (160 atoms): 252 s on one H100.", "HISS relaxation of the perfect supercell, and band edges in the primitive cell, in our DFT code (160 atoms): 34 s on one H200.", "r²SCAN in our DFT code: both charges' relaxations, the points of both curves, and the searches for lower electronic states (160 atoms): 640 s on 32 vCPUs (AMD EPYC 9755).", "r²SCAN relaxation of the perfect supercell, and band edges in the primitive cell, in our DFT code (160 atoms): 12 s on one H200."]}